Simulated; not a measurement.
{"formula": "Na2BaMn(PO4)2", "space_group": "P-3m1", "property": "orbital make-up of the electronic states", "method": {"name": "r²SCAN+U (U = 1.7 eV on Mn), with Löwdin's projections of the states", "program": "our DFT code", "known_error": "In our tests on eleven compounds of Cr to Ni, VASP's U, which acts on other orbitals than our DFT code's, gave the d states 1 to 9 points more of the valence edge, in one made the lowest empty state another band's, and moved the d states' centre up by up to 0.4 eV and the anion's p down by up to 0.6 in the five where those were compared, while another choice of orbitals often changes a share by 10 to 60% of itself."}, "notes": ["Our DFT code projects the states on free atoms' orbitals, made orthogonal by Löwdin's method, and our own script averages over energy, so counts and shares are approximate.", "A shell's centre is the mean energy of the middle 80% of its filled states, over all its element's atoms, and its marks are the means around their 10% and 90% points. Its count includes its share of the bonds, so a formally empty shell has one too.", "What a shell has below the lowest energy that is counted, as in the 2s bands of N, O and F, is left out, so its count can be short.", "Energies are from the valence-band top, and states are counted down to −12 eV, or −17 for Ba 5p. A shell may have gaps between its marks, so its centre is a mean and needn't be a level. Weight in a distant band can pull a mark far out, and the centre too.", "The U lowers the filled states of the shell that it acts on and raises the empty ones, so these figures depend on its size.", "The shares of the highest filled and the lowest empty state are means over any states that are degenerate with them. Those within 0.3 eV can differ, since a flatter band nearby can outweigh that state.", "The empty d shell of Ba is projected on for the shares, and not for the counts.", "The d shell of Ba is wide enough to take in part of the neighbours' states, so its weight in the filled states can be too high.", "These states are calculated without spin–orbit coupling, which would split Ba 5p.", "The remaining notes are on the crystal's structure and ground state.", "In our tests on oxides of divalent Mn or Ni, the gap in r²SCAN with a U was mostly too narrow, by up to 1.8 eV.", "r²SCAN+U can choose the wrong magnetic order, or give one to a crystal that really has none."], "caution": "Some of these results are doubtful; see the notes after them.", "structure": {"cell": {"a": 5.415, "c": 7.047}, "sites": [["Na", "2d", "1/3", "2/3", 0.3164], ["Ba", "1a", 0, 0, 0], ["Mn", "1b", 0, 0, 0.5], ["P", "2d", "1/3", "2/3", 0.7681], ["O", "2d", "1/3", "2/3", 0.9846], ["O", "6i", 0.1794, 0.8206, 0.6898]], "relaxed_in": "r²SCAN+U (U = 1.7 eV on Mn)", "starting_structure": "a calculated one from the Open Quantum Materials Database"}, "values": {"filled_shells": {"Ba 5p": {"electrons_per_atom": 5.9, "centre_eV": -11.03, "lower_mark_eV": -11.2, "upper_mark_eV": -9.5}, "Mn 3d": {"electrons_per_atom": 5.2, "centre_eV": -1.79, "lower_mark_eV": -5.0, "upper_mark_eV": -0.1}, "P 3p": {"electrons_per_atom": 1.1, "centre_eV": -5.73, "lower_mark_eV": -6.7, "upper_mark_eV": -3.2}, "O 2p": {"electrons_per_atom": 5.2, "centre_eV": -3.46, "lower_mark_eV": -6.9, "upper_mark_eV": -1.3}}, "shares_within_0.3_eV_of_the_valence_band_top_percent": {"Mn 3d": 61, "O 2p": 32, "the rest": 6}, "shares_within_0.3_eV_of_the_conduction_band_bottom_percent": {"Mn 3d": 13, "Ba 5d": 4, "O 2p": 2, "P 3p": 1, "the rest": 80}, "shares_of_the_highest_filled_state_percent": {"Mn 3d": 59, "O 2p": 36, "P 3p": 1, "the rest": 5}, "shares_of_the_lowest_empty_state_percent": {"Mn 3d": 8, "Ba 5d": 3, "O 2p": 1, "P 3p": 1, "the rest": 88}}, "ground_state": {"method": "r²SCAN+U", "program": "our DFT code", "energy_above_hull_meV_per_atom": 2, "magnetic_order": "antiferromagnetic"}, "notes_on_the_results": {"notes": ["The highest energy at which Ba 5p holds most of the states is −10.94 eV, and the next band begins 1.75 eV above that.", "The rest of the states lies in shells that aren't named, such as most elements' outer s, or in no orbital, as between the atoms. At the conduction-band bottom it is so large that the named shells are a poor description. Most metals' empty p shells aren't projected on, so their neighbours' counts and shares take in part of that weight."]}, "run_times": {"this_property": ["Our DFT code, r²SCAN+U single point with density of states, 2 runs (28 atoms, 60 k-points, 480-point k-mesh for the density of states, spin-polarised): 58 s each on 16 vCPUs (AMD EPYC).", "Of these, the runs added for the analysis of the shells (methods run: r²SCAN+U) used 15 vCPU-minutes.", "Of these, the runs added for the analysis of the band edges (methods run: r²SCAN+U) used 15 vCPU-minutes.", "A calculation may also rest on runs that weren't added for it."]}}